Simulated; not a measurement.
{"formula": "NbAs2", "space_group": "C2/m", "property": "surface energy and work function", "of": {"face": "(2 0 -1)", "termination": "As, with As at 0.22 Å and Nb at 0.82 Å beneath it as cut"}, "method": {"name": "r²SCAN on a slab", "program": "dft", "known_error": "In our r²SCAN tests, work functions were 0.2 eV too low on average and up to 0.7 (37 faces of 16 crystals), and five elements' mean surface energies within 21% of measurement; compounds' are untested."}, "notes": ["The surface stress is rough: in our test on one face of a metal, it went from 0.8 to 1.9 N/m with the mesh and the thickness.", "The slab is bare and stoichiometric. A learned potential (PET-OMat) chose its cut and starting positions, from which r²SCAN relaxed it. A reconstruction may have been missed, and no other thickness was tried."], "structure": {"cell": {"a": 9.375, "b": 3.416, "c": 7.841, "beta": 119.47}, "sites": [["Nb", "4i", 0.1573, 0, 0.1966], ["As", "4i", 0.1406, 0, 0.5286], ["As", "4i", 0.4052, 0, 0.1051]], "relaxed_in": "r²SCAN", "starting_structure": "a measured one from the Crystallography Open Database", "slab": {"atoms": 18, "thickness_A": 14.0, "surface_cell": {"a": 3.42, "b": 7.09, "gamma": 76.1}}}, "values": {"surface_energy_J_per_m2": 1.1, "work_function_eV": 4.99, "tensile_surface_stress_averaged_over_directions_N_per_m": 0.8, "outer_atoms_move_out_from_slab_middle_A": {"As": -0.02}}, "ground_state": {"method": "r²SCAN", "program": "dft", "energy_above_hull_meV_per_atom": 0, "magnetic_order": "none"}, "notes_on_the_results": {"notes": ["The cut breaks 8.5 Nb–As (2.75 Å) and 4.3 As–As (2.45 Å) bonds per nm², besides 8.5 As–As (3.06 Å) contacts, for the two new faces together."]}, "run_times": {"this_property": ["The learned potential PET-OMat, first guess at the structure, which DFT may not use (6 atoms): 7 s on 4 vCPUs (Intel Xeon).", "The learned potential PET-OMat, screening and relaxations of candidate slabs, 3 runs (at most 112 atoms): from 24 s (1 face) to 2.2 min (13 faces) on 16 vCPUs, summing to 3.0 min.", "r²SCAN relaxation in a fixed cell, 3 runs (cell with vacuum): from 10 s (12 atoms, 121 k-points, 6 steps) to 37 s (24 atoms, 55 k-points, 5 steps) on 16 vCPUs (AMD EPYC), summing to 75 s.", "r²SCAN single point (18 atoms, 128 k-points, cell with vacuum): 3 s on one H100 GPU.", "r²SCAN single point, 5 runs: from 15 s (6 atoms, 2,016 k-points) to 38 s (24 atoms, 112 k-points, cell with vacuum) on 16 vCPUs (AMD EPYC), summing to 2.0 min.", "Together these used 1.7 vCPU-hours and 3 s of an H100.", "These runs were for 3 cuts of its faces together."]}}